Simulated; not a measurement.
{"formula": "Tl2FePu3O12", "space_group": "C2/m", "property": "band gap", "method": {"name": "HSE06, without phonons or spin–orbit coupling", "program": "dft", "known_error": "We have no test on such magnets, and in our tests on four magnetic dioxides of actinides HSE06 missed the measured gap by 0.3 eV on average."}, "notes": ["Spin–orbit coupling, which is left out, splits a partly filled f shell, and may change this gap markedly.", "Coordinates of k are in the reciprocal axes of the conventional cell.", "The remaining notes are on the crystal's structure and ground state.", "A partly filled 5f shell has several states in r²SCAN, and a calculation can end in one that is up to 0.1 eV per atom above the lowest, with another gap and another ranking of the magnetic orders. An order of the 5f electrons can distort a crystal far more here than it really does: in our tests it strained a cubic one by 3.5%.", "r²SCAN puts the filled 5f levels of plutonium too high and the empty ones too low, so the real gap may be much wider than r²SCAN's, as it was by 1.5 to 2 eV in our tests of three dioxides.", "r²SCAN can choose the wrong magnetic order, or give one to a crystal that really has none."], "caution": "The crystal's structure or ground state is in some doubt; see the notes after the results.", "values": {"band_gap_eV": 2.12, "gap_type": "direct", "valence_top_at": "zone-boundary point k = (1, 0, −0.5)", "conduction_bottom_at": "zone-boundary point k = (1, 0, −0.5)", "least_direct_gap_eV": 2.12, "band_gap_with_spin_orbit_eV": null}, "structure": {"cell": {"a": 12.443, "b": 7.798, "c": 7.461, "beta": 121.13}, "sites": [["Tl", "4i", 0.3174, 0, 0.4931], ["Fe", "2a", 0, 0, 0], ["Pu", "2c", 0, 0, 0.5], ["Pu", "4e", 0.25, 0.25, 0], ["O", "4i", 0.0561, 0, 0.2907], ["O", "4i", 0.3213, 0, 0.0802], ["O", "8j", 0.1272, 0.181, 0.6625], ["O", "8j", 0.1287, 0.1821, 0.0639]], "relaxed_in": "r²SCAN", "starting_structure": "a calculated one from the Alexandria database"}, "ground_state": {"method": "r²SCAN", "program": "dft", "energy_above_hull_meV_per_atom": 139, "band_gap_eV": 0.83, "band_gap_with_spin_orbit_eV": 0.65, "magnetic_order": "ferromagnetic"}, "notes_on_the_results": {"notes": ["Both edges belong to the majority spin.", "HSE06 with spin–orbit coupling isn't set up here for magnets. The change that the coupling makes in r²SCAN would leave a gap of 1.94 eV, but what it does to this partly filled shell there needn't hold in HSE06.", "The remaining notes are on the crystal's structure and ground state.", "The crystal's relaxation began in space group R-3m with 18 atoms in the primitive cell, and didn't keep that symmetry.", "The ground state's moments on plutonium are the spins alone, without the orbital moments that spin–orbit coupling brings. The real moments on plutonium, and their order, may be quite different, or they may vanish."]}, "run_times": {"this_property": ["HSE06 single point with band energies, 2 runs (18 atoms, 3×3×3 k-mesh, bands at 9 k-points, spin-polarised): 5.3 to 7.1 min each on 16 vCPUs (AMD EPYC).", "PBEsol+U single point, 2 runs (18 atoms, 2×2×2 k-mesh, spin-polarised): 10 to 12 s each on 4 vCPUs (AMD EPYC).", "PBEsol+U search for the lowest filling of the orbitals (18 atoms, 2×2×2 k-mesh, spin-polarised, light settings): 2.0 min on 4 vCPUs (AMD EPYC).", "Together these used 3.5 vCPU-hours."]}}